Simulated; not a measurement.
{"formula": "MgScZr2N4", "space_group": "Imma", "property": "vacancy", "of": {"defect": "Zr vacancy", "site": ["Zr", "4d", 0.25, 0.25, 0.75], "charge": 0}, "method": {"name": "r²SCAN supercell, relaxed in a fixed cell", "program": "dft", "known_error": "In 25 pure metals the vacancy's energy was 0.3 eV from the measured one on average and up to 1.1 eV off; no alloy or metallic compound was checked, and of magnetic compounds only two oxides, whose O vacancies were 0.3 and 0.9 eV too high."}, "notes": ["It is in a supercell of 96 atoms that repeats every 11.1 Å.", "In the compound the chemical potential of Zr is at most its element's, and wherever it is lower, the vacancy costs less by as much.", "An element's sites are numbered in the order in which the structure lists them."], "values": {"formation_energy_with_its_atom_put_in_its_element_eV": 4.07, "the_same_with_no_atom_moved_eV": 6.56, "element_as": "ω-Zr (space group P6/mmm, lower in r²SCAN than its usual form)", "change_of_net_moment_muB": 0.0}, "structure": {"cell": {"a": 6.386, "b": 6.409, "c": 9.051}, "sites": [["Mg", "4a", 0, 0, 0], ["Sc", "4c", 0.25, 0.25, 0.25], ["Zr", "4b", 0, 0, 0.5], ["Zr", "4d", 0.25, 0.25, 0.75], ["N", "8h", 0, -0.001, 0.2515], ["N", "8i", 0.2451, 0.25, 0.5014]], "relaxed_in": "r²SCAN", "starting_structure": "a calculated one from the Alexandria database"}, "ground_state": {"method": "r²SCAN", "program": "dft", "energy_above_hull_meV_per_atom": 17, "magnetic_order": "none"}, "notes_on_the_results": {"notes": ["Of the sites that DFT relaxed, the cheapest is Zr2. The energy with no atom moved is rough, since it adds the gain by relaxing as found on the relaxation's coarser k-points.", "Relaxing moves the nearest atoms: 6 N by 0.15 Å outwards on average.", "The final run's finer k-points raised the vacancy's energy by 0.12 eV, which is included. A learned potential (PET-OMat) gave DFT its first guesses, and found no other low minimum by pushing the atoms around this vacancy. Also relaxed: Zr1, 0.13 eV higher (its largest move is N's 0.17 Å)."]}, "run_times": {"this_property": ["The learned potential PET-OMat, relaxations of a supercell with a vacancy (95 atoms, 2 defect positions): 39 s on 16 vCPUs (AMD EPYC).", "r²SCAN relaxation in a fixed cell, 3 runs (20 k-points, 4 steps): from 28 s to 47 s (both of those: 95 atoms) on 16 vCPUs (AMD EPYC), summing to 1.9 min.", "r²SCAN single point, 9 runs: from 30 s (16 atoms, 810 k-points) to 3.9 min (95 atoms, 135 k-points) on 16 vCPUs, summing to 13 min.", "r²SCAN single point (16 atoms, 120 k-points): 8 s on 4 vCPUs (AMD EPYC).", "Together these used 4.3 vCPU-hours.", "Its runs, timed or not, include those on the perfect crystal, but not any shared ones behind its element's energy."]}}